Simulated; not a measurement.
{"film": "amorphous In–Ga–Zn oxide (In:Ga:Zn = 1:1:4)", "defect": "one added H", "method": "Plane-wave PAW DFT in VASP 6.6.1, with the potentials In_d, Ga_d_GW, Zn, O and H, at 450 eV, in a periodic amorphous cell of about 72 metal atoms, made self-consistent at the one k-point (¼, ¼, ¼). Each run begins with a rough one in PBEsol, which in a charged cell gives a BRMIX warning, as it starts from neutral atoms. Every run is a single point at a structure that r²SCAN relaxed in our DFT code, in a cell that a learned potential had quenched. A defect's structure is a minimum from a search about one site. It needn't be the lowest there, nor its charge the stable one. The cell has one defect for about 100 O, and a uniform background cancels any charge. Its O are matched to the perfect film's by the least movement, which also names any vacant site, and a distance from the defect is from the nearest of that site and its H. r²SCAN and LAK are meta-GGAs, and HSE06 is a screened hybrid. A shift is a core electron's binding energy, as XPS sees it, less its element's mean in the perfect cell. An initial-state shift has no hole, and is that of the depth of r²SCAN's 1s level, for the metals too. A shift with the hole comes from the cost in total energy of taking an electron from one atom's O 1s, In 3d, Ga 2p or Zn 2p shell and out of the cell, while the valence electrons relax, without spin, and the atoms and the other core electrons are held. That cost less the 1s level's depth is set against its mean over eight O, or two atoms of that metal, drawn at random from the perfect cell, and the difference is added to the initial-state shift. A defect's cell is aligned with the perfect one on the levels of the half of the atoms that lie furthest from the defect. The atoms described are any hydroxyl's O, the nearest metal to any H on metal and, where electrons are trapped, the nearby metal or pair of metals whose spheres gain most s electrons in r²SCAN. Beside an H, those must also match the metals that hold the electrons in our DFT code. If that leaves no O or no metal, the most changed one is added, which is that within 4 Å whose 1s level the defect moves most, up or down. In, Ga and Zn count as bonded to O within 2.65, 2.35 and 2.5 Å, and to H within 2.45, 2.2 and 2.25, and H to O within 1.3.", "film's_making": "The film is modelled by 6 cubic, periodic and stoichiometric cells of 156 atoms, with no surface and no hydrogen of their own. A learned potential cooled each from a melt, at 10 K/ps from 1,900 to 700 K, at no pressure. 2 more of this film's cells were dropped for beginning to crystallise. r²SCAN relaxed the cells to zero pressure, though a cube keeps a shear stress of about 1 GPa, and aged them: it put a vacancy (neutral, and +2) or a proton at each O, or a hydride beside each metal atom, relaxed, undid that and relaxed again, and kept any form that was over 0.04 eV lower with no O–O or metal–metal bond. A wider search can still find lower ones. A sputtered or ALD film isn't made so, and its structure may differ.", "known_errors": "An initial-state shift can have the wrong sign beside a defect: in our first 450 or so defects, r²SCAN's hole added 0.4 to 1.0 eV at a hydroxyl, and took 0.3 to 1.0 eV from a metal with trapped electrons, 0.2 ± 0.1 from a hydride's metal and 0.1 ± 0.2 from an O beside a vacancy. Beside a charged defect that was alone, with no free carriers, the shifts would be roughly 0.2 eV higher for each positive charge and lower for each negative one, which can be 100% of them, and that isn't added. The few drawn atoms leave the zero of the shifts with a hole unsure by about 0.04 eV, or 8% of a shift of 0.5 eV. In five defects' cells, a cutoff of 600 eV or four k-points moved r²SCAN's shifts by at most 0.01 eV, or 2% of their mean size. Between gases, such shifts were within about 5% of those of PySCF with all electrons, though each metal had only two or three gases. No larger cell was tried, and no second code has repeated a film.", "lab_check": "Against hydroxyls' measured O 1s shifts in eight crystalline hydroxides and oxyhydroxides, r²SCAN's were 14% (0.16 eV) off on average, mostly too small, which passes our bar of 25%. LAK's and HSE06's were 12% off. In amorphous InGaZnO₄, ZnGa₂O₄ and ZnAl₂O₄, seven separations of O 1s from a metal's line, less the same in that metal's own oxide, were 92% (0.23 eV) off in r²SCAN, which misses that bar, though the sources themselves scatter by 0.1 to 0.3 eV. The shifts of metal–metal bonds in GaSe and InSe had the right sign and were 33% too small, but are too few for a test. No shift at a vacancy or a hydride was checked.", "series": "XPS shifts: added H atoms in amorphous In–Ga–Zn oxide (In:Ga:Zn = 1:1:4)", "cell": {"name": "cell 5, site 98", "atoms_with_no_defect": "In12 Ga12 Zn48 O84", "side_Å": 12.55, "film's_density_g/cm³": 5.7}, "charge": "−1", "hydrogen_is": "H on metal", "atoms_within_4_Å_of_the_defect_or_described_below,_by_their_numbers_in_this_cell,_xyz_in_Å": "H 156: 0.00 0.00 0.00; Zn 51: 0.70 -1.03 1.11; In 11: -1.34 -0.02 -1.44; O 99: -2.38 1.11 0.22; O 94: 1.01 -0.29 -2.47; O 117: -0.76 -0.80 2.45; O 98: 1.58 -2.30 -0.03; Zn 46: 2.33 -0.98 -1.25; O 89: -0.95 -2.18 -1.76; O 138: -1.05 2.11 -1.86; O 150: 2.11 -0.48 2.46; In 3: -2.60 0.16 2.02; Zn 68: 0.42 0.89 3.30; Zn 30: 0.46 -3.37 -1.18; Zn 66: 0.20 3.47 -1.33; O 132: 3.73 -0.21 -0.18; O 147: 0.95 2.62 2.59; Zn 37: -2.25 3.09 -0.32; Zn 57: 0.31 -1.78 -3.43; Zn 50: 1.81 1.28 -3.20; O 86: -1.70 0.06 -3.57; O 113: -3.65 -0.52 -1.54", "about_this_form": ["This form came from a search for H on metal, which usually isn't the lowest at this charge: in r²SCAN a hydroxyl beside a metal–metal bond is often lower."], "atoms": [{"line": "O 1s of atom 94", "is": "the most changed O within 4 Å", "neighbours_(and_how_many_O_each_metal_has)": "Zn at 1.90 Å (4 O), Zn at 1.92 Å (4 O), Zn at 1.93 Å (4 O), In at 2.58 Å (6 O)", "from_the_defect_Å": 2.68, "in_the_perfect_film": "Zn at 1.93 Å (4 O), Zn at 1.94 Å (4 O), Zn at 1.95 Å (4 O), In at 2.46 Å (6 O)", "moved_from_there_Å": 0.24, "initial-state_shift_in_r²SCAN_eV": -0.23, "of_which_the_change_from_the_perfect_film_eV": -0.4, "shift_with_the_hole_eV": {"r²SCAN": -0.36, "LAK": -0.38, "HSE06": -0.4}}, {"line": "Zn 2p of atom 51", "is": "the nearest metal to an H on metal", "neighbours": "O at 1.92, 2.00 and 2.02 Å; H at 1.67 Å; nearest metal Zn at 2.86 Å", "from_the_defect_Å": 1.67, "in_the_perfect_film": "O at 1.87, 1.92, 2.06 and 2.11 Å; nearest metal Zn at 2.64 Å", "moved_from_there_Å": 0.75, "initial-state_shift_in_r²SCAN_eV": 0.53, "of_which_the_change_from_the_perfect_film_eV": -0.02, "shift_with_the_hole_eV": {"r²SCAN": 0.2, "LAK": 0.14, "HSE06": 0.2}}], "other_atoms_within_4_Å": {"columns": "the atom (and its neighbours), its distance from the defect in Å, its initial-state shift in r²SCAN, and the change in that from the perfect film, in eV", "rows": ["In 11 (6 O and 1 H, was 6 O) 1.97 0.06 -0.08", "O 99 (In2Zn2) 2.64 -0.25 -0.27", "O 117 (In2Zn2) 2.69 0.56 -0.24", "O 98 (InZn3) 2.79 -0.32 -0.25", "Zn 46 (4 O) 2.82 -0.39 -0.03", "O 89 (InZn3) 2.96 -0.02 -0.22", "O 138 (In2Zn2) 3.00 -0.28 -0.07", "O 150 (GaZn3) 3.28 0.29 -0.02", "In 3 (5 O) 3.29 0.21 -0.07", "Zn 68 (5 O) 3.45 0.16 0.00", "Zn 30 (4 O) 3.60 0.08 -0.10", "Zn 66 (4 O) 3.72 0.04 0.03", "O 132 (InGaZn) 3.74 -0.47 -0.01", "O 147 (InZn2) 3.81 -0.14 -0.01", "Zn 37 (5 O) 3.84 -0.08 -0.02", "Zn 57 (4 O) 3.88 0.10 -0.24", "Zn 50 (4 O) 3.89 -0.34 -0.12", "O 86 (In3) 3.96 -0.51 -0.03", "O 113 (InZn3) 4.00 -0.14 -0.12"]}, "initial-state_shifts_in_r²SCAN_of_the_cell's_84_O": {"mean_change_from_the_perfect_film_of_the_11_within_4_Å_eV": -0.15, "greatest_eV": {"here": 0.85, "at_the_same_sites_in_the_perfect_film": 0.85}, "number_over_+0.8_eV": {"here": 1, "at_the_same_sites_in_the_perfect_film": 1}}, "rough_addition_to_the_shifts_beside_the_defect_if_it_were_alone,_with_no_background_or_free_carriers,_as_a_point_charge_in_the_film's_calculated_static_permittivity_eV": -0.22, "mean_seconds_for_one_hole_on_16_vCPUs,_with_the_last_two_starting_from_r²SCAN's_orbitals": {"the start in PBEsol": 238, "r²SCAN": 376, "LAK": 477, "HSE06": 2522}, "run_times": ["r²SCAN ground state, with core levels and field gradients, in VASP, 2 runs (156 to 157 atoms): 544 to 602 s each on 16 vCPUs (AMD EPYC).", "single points with a core hole in r²SCAN, then LAK, then HSE06, in VASP, 2 runs (157 atoms): 3,267 to 3,960 s each on 16 vCPUs (AMD EPYC).", "LAK ground state, with core levels and field gradients, in VASP (157 atoms): 639 s on 16 vCPUs (Intel Xeon).", "HSE06 ground state, with core levels and field gradients, in VASP (157 atoms): 2,618 s on 16 vCPUs (Intel Xeon)."]}